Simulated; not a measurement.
{"material": "HfGa₂ on ZnO(0001)", "family": "contacts to zinc oxide and gallium oxide", "design": {"semiconductor": "ZnO", "face": "(0001)", "contact": "HfGa2"}, "name": "HfGa₂ on ZnO(0001)", "semiconductor": "ZnO", "semiconductor_face": "(0001)", "contact": "HfGa2", "contact_structure": "relaxed from COD 1522868", "contact_space_group": "I4_1/amd", "spin": "none, so any magnetic order is left out", "terminating_element": null, "segregated_element": null, "method": "Periodic cells of alternating semiconductor and contact, each with two interfaces and its own orientation of the contact, which takes the strain. The learned potential PET-MAD chose each cell's endings and arrangement. Our DFT code then relaxed all but the semiconductor's middle in r²SCAN (PAW, 480 eV). A barrier joins r²SCAN's Fermi level to the bulk's HSE06 band edges through the electrostatic potential in that middle, with spin–orbit coupling in the valence edge. It is the named face's, and the interface energy is the mean of that face's and the opposite one's. The interface energy is against the bulk semiconductor and the strained contact, whose strain energy is the learned potential's, at the chemical potentials given, which are in the middle of any range that is left free, and against the pure element for any added atoms. That with no reservoir has each cell at the potentials that favour it least, of those that the two crystals allow. A relaxation has settled once its forces are under 0.12 eV/Å and the next step promises under 0.03 eV, or once they are under 0.35 eV/Å and two steps have gained under 0.03 eV.", "check_against_measurements": {"summary": "This method failed its comparison with measurements on such contacts. Against published electron barriers of 28 contacts on ZnO and β-Ga₂O₃, it was 0.57 eV off (root mean square), and 0.28 eV too low on average. The difference between two contacts was 0.75 eV off, which is worse than the 0.25 eV of predicting none, as it makes barriers vary with the metal far more than measured ones do. Compounds and interface energies are unchecked. That comparison came before the search was made to favour stoichiometric faces, and a rerun of most of its cases was still worse than predicting none. The calculated gaps of ZnO and β-Ga₂O₃ are only 2.50 and 4.19 eV, against a measured 3.35 (as quoted in Allen's thesis, University of Canterbury, 2008) and 4.88 (as quoted by Mock et al., Physical Review B 96, 245205, 2017), so hole barriers are probably too low. So these values are this method's, and aren't known to be a real contact's.", "properties": {}}, "notes": ["on this polar face the barrier is rough, as the potential's slope in the semiconductor's middle is followed in a straight line to the face", "every interface is clean and at 0 K; the search lets the outer 3 to 4 Å of each crystal mix, which for a reactive metal can take up most or all of the contact, as that may be only 11 Å thick", "the search is short and can miss the lowest arrangement, and the barriers have no image lowering or band bending", "the k-mesh is shifted to leave out the zone's centre, so states at a band's very edge aren't sampled; a negative barrier means that the Fermi level lies in the band, and its size is rough", "VASP supplied the band edges' small steps from the k-mesh to the true extrema, and the spin–orbit shift", "in choosing the cells, any more or less O than a stoichiometric face has was priced at whichever end of the semiconductor's range of chemical potentials favours it least", "the search could add or remove outer atoms, so the element that meets the contact needn't be the one that usually ends this face"], "caution": "Some of these results are doubtful; see the notes after them.", "electron_barrier_eV": -1.27, "hole_barrier_eV": 3.77, "hse06_band_gap_eV": 2.5, "interface_energy_J_per_m2": -2.26, "interface_energy_with_no_reservoir_J_per_m2": 0.13, "values_are": "means over the cells", "cells_without_a_result": 0, "barrier_standard_error_eV": 0.27, "barrier_standard_error_is": "from the 0.27 eV by which such a contact's cells usually scatter", "chemical_potentials_against_the_elements_eV": {"Zn": -1.64, "O": -1.64, "Hf": -0.75, "Ga": -0.38}, "cells": [{"contact_face": "(001)", "contact_strains_percent": [-1.6, -5.3], "area_angstrom2": 45.4, "formula": "Ga42Hf26O46Zn40", "electron_barrier_eV": -1.27, "hole_barrier_eV": 3.77, "interface_energy_J_per_m2": -2.26, "rough_electron_barrier_at_the_opposite_face_eV": 0.39, "depth_of_the_deepest_atom_whose_bonding_differs_from_the_bulks_angstrom": 5.1, "k_mesh": [6, 4, 1], "largest_force_eV_per_angstrom": 0.1, "relaxation_settled": true, "thickest_mixed_layer_angstrom": 1.4, "contact_atoms": 68, "contact_atoms_over_3.6_angstrom_from_the_semiconductors": 49, "structure_from_the_learned_potential": {"lattice_angstrom": [[0.0, 5.61, 0.0], [-8.097, -2.805, 0.0], [3.649, 1.902, 51.324]], "species": ["Ga", "Ga", "Ga", "Ga", "Ga", "Ga", "Hf", "Hf", "Hf", "O", "O", "O", "O", "O", "O", "Hf", "Zn", "Zn", "Zn", "Zn", "Zn", "O", "O", "O", "O", "O", "Zn", "Zn", "Zn", "Zn", "Zn", "O", "O", "O", "O", "O", "Zn", "Zn", "Zn", "Zn", "Zn", "O", "O", "O", "O", "O", "Zn", "Zn", "Zn", "Zn", "Zn", "O", "O", "O", "O", "O", "Zn", "Zn", "Zn", "Zn", "Zn", "O", "O", "O", "O", "O", "Zn", "Zn", "Zn", "Zn", "Zn", "O", "O", "O", "O", "O", "Zn", "Zn", "Zn", "Zn", "Zn", "Zn", "Zn", "Zn", "O", "O", "O", "O", "O", "Zn", "Zn", "Hf", "O", "O", "O", "O", "O", "Hf", "Hf", "Hf", "Ga", "Ga", "Ga", "Ga", "Ga", "Ga", "Hf", "Hf", "Hf", "Ga", "Ga", "Ga", "Ga", "Ga", "Ga", "Hf", "Hf", "Hf", "Ga", "Ga", "Ga", "Ga", "Ga", "Ga", "Hf", "Hf", "Hf", "Ga", "Ga", "Ga", "Ga", "Ga", "Ga", "Hf", "Hf", "Hf", "Ga", "Ga", "Ga", "Ga", "Ga", "Ga", "Hf", "Hf", "Hf", "Ga", "Ga", "Ga", "Ga", "Ga", "Ga", "Hf", "Hf", "Hf"], "cartesian_positions_angstrom": [[-1.955, 2.338, -16.252], [-2.06, -0.468, -16.216], [-4.653, 2.294, -16.166], [-4.725, -0.657, -16.158], [-7.314, -0.454, -15.978], [-7.281, 2.283, -15.945], [-0.845, 0.942, -14.114], [-2.794, 3.75, -13.846], [-5.846, 3.357, -13.575], [-4.152, 2.222, -13.582], [-4.424, -0.82, -13.156], [-1.271, 4.91, -12.946], [-7.353, -1.214, -12.694], [-1.622, 2.373, -12.902], [-6.443, 1.686, -12.545], [0.04, 3.439, -12.232], [-4.525, 0.869, -12.103], [-3.594, 2.115, -10.153], [-4.246, -0.794, -10.123], [-1.847, 4.106, -10.035], [-7.549, 0.607, -9.523], [-3.244, 1.859, -8.208], [-4.826, -0.953, -8.202], [-1.595, 4.677, -8.147], [-6.555, 1.754, -8.196], [-8.023, -0.814, -8.108], [-8.07, 2.895, -7.588], [-4.937, 2.754, -7.599], [-3.208, 0.006, -7.5], [-6.336, -0.061, -7.336], [-1.628, 2.771, -7.468], [-6.454, -0.005, -5.431], [-3.234, 0.002, -5.549], [-4.877, 2.795, -5.616], [0.001, 0.02, -5.596], [-1.64, 2.806, -5.521], [-0.017, 1.864, -4.893], [-4.82, -0.976, -4.886], [-6.494, 1.899, -4.899], [-1.598, 4.688, -4.909], [-3.271, 1.872, -4.902], [0.0, 1.87, -2.929], [-4.858, -0.935, -2.929], [-6.478, 1.87, -2.929], [-1.619, 4.675, -2.929], [-3.239, 1.87, -2.929], [-6.478, 0.0, -2.296], [-3.239, 0.0, -2.296], [-4.858, 2.805, -2.296], [0.0, 0.0, -2.296], [-1.619, 2.805, -2.296], [-6.478, 0.0, -0.316], [-3.239, 0.0, -0.316], [-4.858, 2.805, -0.316], [0.0, 0.0, -0.316], [-1.619, 2.805, -0.316], [0.0, 1.87, 0.316], [-4.858, -0.935, 0.316], [-6.478, 1.87, 0.316], [-1.619, 4.675, 0.316], [-3.239, 1.87, 0.316], [0.0, 1.87, 2.296], [-4.858, -0.935, 2.296], [-6.478, 1.87, 2.296], [-1.619, 4.675, 2.296], [-3.239, 1.87, 2.296], [-6.478, 0.0, 2.929], [-3.239, 0.0, 2.929], [-4.858, 2.805, 2.929], [0.0, 0.0, 2.929], [-1.619, 2.805, 2.929], [-6.503, -0.009, 4.92], [-3.243, -0.011, 4.969], [-4.876, 2.79, 4.969], [0.007, 0.025, 4.924], [-1.6, 2.806, 4.958], [0.02, 1.853, 5.661], [-4.891, -0.934, 5.475], [-6.511, 1.845, 5.506], [-1.592, 4.69, 5.476], [-3.235, 1.873, 5.455], [-6.769, -0.158, 7.842], [0.022, 5.879, 7.887], [-1.367, 2.707, 7.646], [-1.546, 4.677, 7.589], [-4.914, -0.914, 7.555], [-6.536, 1.806, 7.572], [-7.319, -1.398, 9.373], [-3.178, 1.902, 7.582], [-4.893, 2.775, 7.828], [-3.228, -0.023, 7.826], [-6.773, -1.44, 11.224], [-5.116, 2.864, 11.537], [-2.293, -1.461, 11.762], [-5.112, -0.149, 11.575], [0.486, -0.171, 12.175], [0.489, 2.897, 12.181], [-5.959, 1.366, 12.638], [-3.975, -1.458, 12.696], [-0.879, 4.167, 13.112], [-2.368, 2.71, 15.033], [-2.382, -0.007, 15.032], [-4.992, 2.72, 15.017], [-4.993, -0.02, 15.03], [0.452, 2.758, 15.224], [0.434, -0.022, 15.235], [-3.64, 1.359, 17.205], [-0.995, 4.15, 17.299], [-6.35, -1.454, 17.24], [-3.654, -1.45, 17.58], [-0.952, 1.349, 17.648], [-6.384, 1.355, 17.594], [-2.32, 2.758, 19.475], [0.381, -0.057, 19.48], [-5.016, -0.051, 19.428], [-5.018, 2.747, 19.871], [-2.326, -0.048, 19.897], [0.388, 2.752, 19.912], [-6.36, 1.351, 21.858], [-3.67, -1.457, 21.853], [-0.968, 1.35, 21.863], [-6.354, -1.456, 21.872], [-3.665, 1.355, 21.872], [-0.963, 4.159, 21.878], [-5.016, 2.748, 23.839], [-2.318, -0.056, 23.836], [0.385, 2.746, 23.839], [0.382, -0.056, 24.24], [-5.016, -0.057, 24.244], [-2.316, 2.751, 24.237], [-6.366, -1.46, 26.09], [-3.666, 1.347, 26.078], [-0.966, 4.153, 26.084], [-6.363, 1.346, 26.488], [-3.664, -1.459, 26.487], [-0.97, 1.348, 26.487], [0.387, -0.05, 28.456], [-5.003, -0.049, 28.459], [-2.316, 2.757, 28.461], [-5.01, 2.754, 28.477], [-2.318, -0.053, 28.476], [0.384, 2.75, 28.471], [-6.356, 1.345, 30.425], [-3.661, -1.451, 30.456], [-0.983, 1.353, 30.429], [-6.36, -1.457, 30.817], [-3.665, 1.349, 30.932], [-0.975, 4.165, 30.849], [-5.027, 2.738, 32.73], [-2.318, -0.054, 32.767], [0.369, 2.751, 32.649], [0.39, -0.048, 32.996], [-5.03, -0.068, 33.107], [-2.351, 2.759, 33.165]]}, "structure_relaxed_in_r2scan": {"lattice_angstrom": [[0.0, 5.61, 0.0], [-8.097, -2.805, 0.0], [3.537, 1.86, 51.22]], "species": ["Ga", "Ga", "Ga", "Ga", "Ga", "Ga", "Hf", "Hf", "Hf", "O", "O", "O", "O", "O", "O", "Hf", "Zn", "Zn", "Zn", "Zn", "Zn", "O", "O", "O", "O", "O", "Zn", "Zn", "Zn", "Zn", "Zn", "O", "O", "O", "O", "O", "Zn", "Zn", "Zn", "Zn", "Zn", "O", "O", "O", "O", "O", "Zn", "Zn", "Zn", "Zn", "Zn", "O", "O", "O", "O", "O", "Zn", "Zn", "Zn", "Zn", "Zn", "O", "O", "O", "O", "O", "Zn", "Zn", "Zn", "Zn", "Zn", "O", "O", "O", "O", "O", "Zn", "Zn", "Zn", "Zn", "Zn", "Zn", "Zn", "Zn", "O", "O", "O", "O", "O", "Zn", "Zn", "Hf", "O", "O", "O", "O", "O", "Hf", "Hf", "Hf", "Ga", "Ga", "Ga", "Ga", "Ga", "Ga", "Hf", "Hf", "Hf", "Ga", "Ga", "Ga", "Ga", "Ga", "Ga", "Hf", "Hf", "Hf", "Ga", "Ga", "Ga", "Ga", "Ga", "Ga", "Hf", "Hf", "Hf", "Ga", "Ga", "Ga", "Ga", "Ga", "Ga", "Hf", "Hf", "Hf", "Ga", "Ga", "Ga", "Ga", "Ga", "Ga", "Hf", "Hf", "Hf", "Ga", "Ga", "Ga", "Ga", "Ga", "Ga", "Hf", "Hf", "Hf"], "cartesian_positions_angstrom": [[-1.898, 2.345, -16.304], [-1.949, -0.482, -16.31], [-4.542, 2.351, -16.196], [-4.615, -0.635, -16.195], [-7.282, -0.4, -16.205], [-7.23, 2.317, -15.948], [-0.836, 0.955, -14.148], [-2.806, 3.731, -13.908], [-5.827, 3.322, -13.623], [-4.138, 2.2, -13.582], [-4.414, -0.824, -13.21], [-1.31, 4.94, -13.031], [-7.328, -1.09, -12.933], [-1.609, 2.398, -12.953], [-6.474, 1.763, -12.49], [0.023, 3.481, -12.232], [-4.538, 0.856, -12.106], [-3.692, 2.119, -10.118], [-4.494, -0.812, -10.104], [-1.871, 4.165, -10.043], [-7.465, 0.431, -9.587], [-3.256, 1.863, -8.185], [-4.832, -0.958, -8.122], [-1.621, 4.673, -8.135], [-6.557, 1.727, -8.179], [-8.031, -0.835, -8.081], [-8.069, 2.86, -7.622], [-4.956, 2.742, -7.593], [-3.216, 0.007, -7.498], [-6.363, -0.051, -7.308], [-1.63, 2.775, -7.484], [-6.462, -0.012, -5.395], [-3.235, -0.0, -5.531], [-4.88, 2.788, -5.595], [-0.004, 0.008, -5.595], [-1.643, 2.801, -5.52], [-0.027, 1.851, -4.901], [-4.82, -0.979, -4.89], [-6.501, 1.897, -4.902], [-1.599, 4.682, -4.916], [-3.27, 1.87, -4.907], [0.0, 1.87, -2.929], [-4.858, -0.935, -2.929], [-6.478, 1.87, -2.929], [-1.619, 4.675, -2.929], [-3.239, 1.87, -2.929], [-6.478, 0.0, -2.296], [-3.239, 0.0, -2.296], [-4.858, 2.805, -2.296], [0.0, 0.0, -2.296], [-1.619, 2.805, -2.296], [-6.478, 0.0, -0.316], [-3.239, 0.0, -0.316], [-4.858, 2.805, -0.316], [0.0, 0.0, -0.316], [-1.619, 2.805, -0.316], [0.0, 1.87, 0.316], [-4.858, -0.935, 0.316], [-6.478, 1.87, 0.316], [-1.619, 4.675, 0.316], [-3.239, 1.87, 0.316], [0.0, 1.87, 2.296], [-4.858, -0.935, 2.296], [-6.478, 1.87, 2.296], [-1.619, 4.675, 2.296], [-3.239, 1.87, 2.296], [-6.478, 0.0, 2.929], [-3.239, 0.0, 2.929], [-4.858, 2.805, 2.929], [0.0, 0.0, 2.929], [-1.619, 2.805, 2.929], [-6.504, -0.02, 4.918], [-3.233, -0.014, 4.952], [-4.87, 2.787, 4.952], [0.012, 0.021, 4.932], [-1.586, 2.795, 4.946], [0.028, 1.847, 5.69], [-4.877, -0.938, 5.502], [-6.495, 1.838, 5.528], [-1.592, 4.682, 5.502], [-3.232, 1.87, 5.491], [-6.745, -0.166, 7.888], [0.024, 5.853, 7.949], [-1.364, 2.696, 7.658], [-1.531, 4.673, 7.606], [-4.919, -0.947, 7.566], [-6.545, 1.795, 7.594], [-7.278, -1.44, 9.41], [-3.166, 1.876, 7.593], [-4.876, 2.742, 7.891], [-3.238, -0.052, 7.888], [-6.807, -1.444, 11.279], [-5.169, 2.86, 11.641], [-2.321, -1.585, 11.845], [-5.149, -0.156, 11.64], [0.425, -0.127, 12.282], [0.443, 2.913, 12.181], [-5.979, 1.348, 12.73], [-4.016, -1.451, 12.752], [-0.899, 4.174, 13.153], [-2.341, 2.748, 15.208], [-2.362, 0.01, 15.09], [-4.976, 2.739, 15.068], [-4.98, -0.014, 15.058], [0.464, 2.814, 15.295], [0.441, -0.015, 15.353], [-3.648, 1.339, 17.264], [-0.98, 4.185, 17.396], [-6.341, -1.415, 17.299], [-3.654, -1.459, 17.616], [-0.953, 1.377, 17.642], [-6.365, 1.384, 17.642], [-2.317, 2.759, 19.496], [0.394, -0.03, 19.512], [-5.005, -0.039, 19.467], [-5.008, 2.764, 19.886], [-2.312, -0.042, 19.894], [0.395, 2.769, 19.91], [-6.352, 1.364, 21.836], [-3.662, -1.445, 21.831], [-0.96, 1.358, 21.839], [-6.354, -1.446, 21.878], [-3.657, 1.362, 21.87], [-0.964, 4.164, 21.887], [-5.007, 2.757, 23.82], [-2.314, -0.041, 23.822], [0.393, 2.762, 23.827], [0.388, -0.045, 24.221], [-5.009, -0.044, 24.223], [-2.308, 2.764, 24.215], [-6.358, -1.453, 26.049], [-3.661, 1.357, 26.038], [-0.958, 4.167, 26.046], [-6.358, 1.353, 26.443], [-3.655, -1.446, 26.44], [-0.964, 1.36, 26.444], [0.382, -0.057, 28.375], [-4.992, -0.038, 28.388], [-2.312, 2.759, 28.393], [-5.006, 2.771, 28.425], [-2.309, -0.05, 28.434], [0.394, 2.751, 28.419], [-6.342, 1.353, 30.346], [-3.651, -1.45, 30.398], [-0.969, 1.357, 30.361], [-6.354, -1.447, 30.711], [-3.649, 1.361, 30.798], [-0.963, 4.153, 30.745], [-5.008, 2.716, 32.613], [-2.316, -0.014, 32.664], [0.384, 2.75, 32.566], [0.389, -0.063, 32.823], [-5.033, -0.09, 32.962], [-2.314, 2.818, 33.07]]}}], "notes_on_the_results": {"notes": ["in cell 1 one or more of the contact's atoms have at least four O neighbours, as in their oxide, which the mixed layer's thickness can miss; the barrier is that of this reacted interface", "in cell 1 the two interfaces together hold much more O than the semiconductor's formula gives, as the search could add and remove atoms; a real contact with less O to draw on could have another barrier", "at electron barriers under 0.37 eV the Fermi level is inside r²SCAN's own conduction band, whose electrons may hold the barrier up", "a negative interface energy may mean that the two crystals gain by reacting, or may come from where a free chemical potential was put in its range. The barrier is that of the arrangements found, and another search could give a different one", "the search could add or remove atoms at the chemical potentials given, as if from a reservoir, and the interface energy includes what that gained; had the two crystals been their only source, with pure elements left over, the same cells would give 0.13 J/m², or less if those elements reacted in turn"]}, "run_times": ["structure search with the learned potential PET-MAD (154 atoms): 674 s on 16 vCPUs (AMD EPYC).", "r²SCAN relaxation in our DFT code (154 atoms): 523 s on 16 vCPUs (AMD EPYC).", "r²SCAN single point in our DFT code (154 atoms): 5,057 s on 16 vCPUs (AMD EPYC)."]}